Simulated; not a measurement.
{"formula": "GaSi23", "space_group": "Pm-3n", "property": "surface energy and work function", "of": {"face": "(1 1 0)", "termination": "half a plane of Si, with Si at 0.54 Å and 2 Si at 0.96 Å beneath it as cut"}, "method": {"name": "r²SCAN on a slab", "program": "dft"}, "notes": ["The cut leaves half of one plane on each side, and a face that ends in a whole plane can have very different values.", "The cut breaks 8.2 Si–Si (2.35 to 2.38 Å) bonds per nm², for the two new faces together.", "The slab is bare and stoichiometric. A learned potential (PET-OMat) chose its cut and starting positions, from which r²SCAN relaxed it."], "caution": "Some of these results are doubtful; see the notes after them.", "values": {"surface_energy_J_per_m2": null, "work_function_eV": null}, "structure": {"cell": {"a": 10.19}, "sites": [["Ga", "2a", 0, 0, 0], ["Si", "6c", 0.25, 0, 0.5], ["Si", "16i", 0.1833, 0.1833, 0.1833], ["Si", "24k", 0, 0.3081, 0.1171]], "relaxed_in": "r²SCAN", "starting_structure": "a calculated one from the Alexandria database", "slab": {"atoms": 96, "thickness_A": 14.4, "surface_cell": {"a": 10.19, "b": 14.41, "gamma": 90.0}}}, "ground_state": {"method": "r²SCAN", "program": "dft", "energy_above_hull_meV_per_atom": 132, "magnetic_order": "none"}, "notes_on_the_results": {"notes": ["More than 3.5 Å below the face, neighbouring atoms move 0.5 Å against each other as the slab relaxes, so it may no longer be a piece of this crystal. So its figures are unreliable, and none is given as a value.", "The remaining notes are on the crystal's structure and ground state.", "The ground state's Fermi level lies about 0.3 eV above a gap of about 0.9 eV, with 2 electrons between them for every 48 atoms."], "on_the_method": {"known_error": "None applies, since it gives no value."}}, "run_times": {"this_property": ["The learned potential PET-OMat, first guess at the structure, which DFT may not use (48 atoms): 8 s on 4 vCPUs (Intel Xeon).", "The learned potential PET-OMat, screening and relaxations of candidate slabs, 4 runs: from 1.7 min (at most 112 atoms, 1 face) to 8.5 min (at most 200 atoms, 4 faces) on 16 vCPUs, summing to 16 min.", "r²SCAN relaxation in a fixed cell, 5 runs (cell with vacuum): from 45 s (48 atoms, 16 k-points, 6 steps) to 1.9 min (96 atoms, 12 k-points, 10 steps) on 16 vCPUs (AMD EPYC), summing to 6.1 min.", "r²SCAN single point, 5 runs: from 37 s (48 atoms, 36 k-points, cell with vacuum) to 93 s (96 atoms, 24 k-points, cell with vacuum) on 16 vCPUs (AMD EPYC), summing to 5.7 min.", "r²SCAN single point, 3 runs (48 atoms): from 52 s (192 k-points) to 2.1 min (252 k-points) on 4 vCPUs, summing to 4.6 min.", "Together these used 7.8 vCPU-hours.", "These runs were for 5 cuts of its faces together."]}}